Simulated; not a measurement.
{"formula": "CsKCeBr6", "space_group": "P-31c", "property": "spin–orbit splittings at the band edges", "method": {"name": "r²SCAN with spin–orbit coupling", "program": "dft", "known_error": "In our tests on 11 semiconductors with no atom heavier than tellurium, r²SCAN's split-off energies were typically 5% under the measured ones (in Carrier and Wei, arXiv:cond-mat/0403409), while its gaps are usually too narrow, and its spin splittings have had only one test against measurement (Sakano et al., arXiv:1205.3005)."}, "notes": ["The bands, and so the gap, were made self-consistent with spin–orbit coupling, with no atom moved.", "The crystal has an inversion, which with time reversal keeps every level twofold, so no band's spins are split.", "Coordinates of k are in the reciprocal axes of the conventional cell.", "The remaining notes are on the crystal's structure and ground state.", "r²SCAN leaves the 4f electron of trivalent Ce at the Fermi level, which can make an insulator a metal. A partly filled 4f shell has several states in r²SCAN, and a calculation can end in one that is up to 0.1 eV per atom above the lowest.", "The gap of a halide in r²SCAN+rVV10 is typically 25 to 35% too narrow, by our tests."], "caution": "The crystal's structure or ground state is in some doubt; see the notes after the results.", "values": {"r²SCAN_gap_without_the_coupling_eV": 1.5, "r²SCAN_gap_with_the_coupling_eV": 1.4, "valence_top_at": "near k = (0.67, −0.33, 0.42)", "conduction_bottom_at": "Γ", "valence_spin_splitting_meV": 0, "valence_spin_splitting_coefficient_α_eV_Å": 0, "conduction_spin_splitting_meV": 0, "conduction_spin_splitting_coefficient_α_eV_Å": 0}, "structure": {"cell": {"a": 8.142, "c": 13.403}, "sites": [["Cs", "2b", 0, 0, 0], ["K", "2c", "1/3", "2/3", 0.25], ["Ce", "2d", "2/3", "1/3", 0.25], ["Br", "12i", 0.0438, 0.3998, 0.6294]], "relaxed_in": "r²SCAN+rVV10", "starting_structure": "a calculated one from the Alexandria database"}, "ground_state": {"method": "r²SCAN+rVV10", "program": "dft", "energy_above_hull_meV_per_atom": 70, "magnetic_order": "none"}, "notes_on_the_results": {"notes": ["Without the coupling, neither edge is a threefold level that lies clear of the other bands, so no split-off energy is given.", "The remaining notes are on the crystal's structure and ground state.", "Its Ce comes out tetravalent, with no moment, which is doubtful in a compound without N, O, F or Cl: in our tests Ce was trivalent in all 30 such compounds that had a gap and a measured structure, though most of their formulas ask for that. So the real crystal, if it exists, may have moments on Ce, and then a narrower gap or none, whatever the method's usual error."]}, "run_times": {"this_property": ["r²SCAN single point, 2 runs (18 atoms): 19 s (18 k-points) and 29 s (75 k-points) on 4 vCPUs (Intel Xeon).", "r²SCAN single point with band energies, 2 runs (18 atoms, 18 k-points): 10 s (bands at 17 k-points) and 14 s (bands at 31 k-points) on 16 vCPUs (Intel Xeon).", "r²SCAN+SOC single point with band energies (18 atoms, 18 k-points, with a search for the band edges over many further k-points): 17 s on 16 vCPUs (Intel Xeon).", "Together these used 14 vCPU-minutes."]}}